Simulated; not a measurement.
{"formula": "CdZnSe2", "space_group": "P3m1", "property": "lattice thermal conductivity", "of": {"temperature_K": 600}, "method": {"name": "the phonons' Boltzmann equation with three-phonon, four-phonon and isotope scattering, and wave-like tunnelling between branches, on forces from r²SCAN+rVV10", "program": "The DFT code, phono3py 4.13 and FourPhonon 1.3, with our own scripts for the force constants", "known_error": "In our tests near 300 K, some in PBEsol, crystals that were too anharmonic for this method or had imaginary modes came out at 0.3 to 4 times the measured value."}, "notes": ["Cd and Zn are ordered here on sites with like surroundings, over which a real sample may mix them at random. The conductivity is the ordered model's. Scattering by disorder is left out, so the disordered alloy's may be several times lower, above all where it mixes unlike masses.", "An element's sites are numbered in the order in which the structure lists them.", "Wavevectors q are in the reciprocal axes of the conventional cell.", "The remaining notes are on the crystal's structure and ground state.", "The gap in r²SCAN+rVV10 is typically 20 to 30% too narrow, by our tests."], "caution": "Some of these results are doubtful; see the notes after them.", "values": {"conductivity_W_per_m_K": null}, "structure": {"cell": {"a": 4.13, "c": 6.857}, "sites": [["Cd", "1a", 0, 0, 0], ["Zn", "1b", "1/3", "2/3", 0.492], ["Se", "1a", 0, 0, 0.3836], ["Se", "1b", "1/3", "2/3", 0.8476]], "relaxed_in": "r²SCAN+rVV10", "starting_structure": "a calculated one from the Open Quantum Materials Database"}, "ground_state": {"method": "r²SCAN+rVV10", "program": "dft", "energy_above_hull_meV_per_atom": 29, "magnetic_order": "none"}, "notes_on_the_results": {"notes": ["The conductivity isn't settled, since in displacements as large as thermal motion's at 600 K the cubic forces are 31.9% of the harmonic ones, and we trust force constants of the lattice at rest only up to 30%. Its phonons' widths are on average 5.4% of their frequencies. The fitted force constants give no imaginary phonon.", "The solution itself came to 2.20 W/(m K), as a mean over directions. That and the figures below may be far off, and count as no values. In our tests, crystals that were too anharmonic mostly came out at 0.4 to 0.9 times their measured conductivities, but CuI at 4 times. The force constants were fitted to the forces in 150 randomly displaced supercells, with Born charges found by perturbation theory with r²SCAN.", "By direction, the solution came to 2.23 W/(m K) in the plane of a and b, and 2.14 along c.", "The heat capacity is 1.62 MJ/(m³ K). In displacements as large as classical thermal motion's, the cubic forces are 32% of the harmonic ones. The strongest bonds set that figure, which says little of a loosely held atom. Over all the modes, most of which carry little heat, the phonons' widths are on average 5.4% of their frequencies, and would be 3.2% without four-phonon scattering. Four-phonon collisions make 35% of the scattering of those that carry the heat.", "Half of the heat is carried by phonons below 35 cm⁻¹, and nine tenths below 91, in a spectrum that reaches 240. Half is carried by free paths of over 21 nm, in modes that hold 1.3% of the heat capacity. Half is carried by phonons that are faster than 1.7 km/s, and half by those that live longer than 12 ps. These medians follow whichever modes still carry the heat, so more scattering can raise them.", "By frequency, in steps of 20 cm⁻¹ from zero, the shares of the heat are 26, 31, 18, 12, 6 and 3%, with 5% above 120. By branch, counted from the lowest at each wavevector, the first 6 carry 19, 31, 19, 10, 18 and 2%, and the other 6 together 1%.", "These are the 8 modes with the largest shares of the heat on this mesh of 3,971 wavevectors, each with its number of equivalent wavevectors, its frequency, speed and lifetime, and their joint share: branch 3 at q = (1/19, 0, 0), ×6, 18 cm⁻¹, 3.7 km/s, 50 ps, 3.8%; branch 2 at q = (1/19, 0, 0), ×6, 9 cm⁻¹, 1.8 km/s, 200 ps, 3.8%; branch 2 at q = (1/19, 0, 1/11), ×6, 14 cm⁻¹, 2.3 km/s, 130 ps, 3.1%; branch 3 at q = (1/19, 0, 1/11), ×6, 26 cm⁻¹, 3.8 km/s, 36 ps, 2.5%; branch 3 at q = (0, 1/19, 1/11), ×6, 25 cm⁻¹, 3.8 km/s, 31 ps, 2.1%; branch 1 at q = (1/19, 0, 0), ×6, 9 cm⁻¹, 1.7 km/s, 99 ps, 1.6%; branch 3 at q = (0, 0, 1/11), ×2, 20 cm⁻¹, 4.5 km/s, 43 ps, 1.6%; branch 2 at q = (0, 1/19, 1/11), ×6, 13 cm⁻¹, 2.1 km/s, 66 ps, 1.4%. The modes nearest Γ also stand for the longer waves that the mesh misses, so their shares, and those of the lowest frequencies, depend on the mesh. The four-phonon rates are sampled at random, so the lifetime and share of a mode that is scattered mostly that way can be far off.", "It would be 63% higher without four-phonon scattering, 1% higher with one isotope of each element, and 2% lower by relaxation times, which treat every collision as resisting the flow. Tunnelling between modes gives 5% of it, or 0.12 W/(m K), which is left out of the shares of the heat above. Our own correction for the longest sound waves, which phono3py's mesh samples poorly, gives 10% of the conductivity. In grains of 100 nm, whose walls scatter every phonon, it is 1.58 W/(m K), or 72% as much. Of the heat in those grains, tunnelling aside, half is carried below 46 cm⁻¹ and nine tenths below 104, and the lowest three branches carry 59%. With the bulk crystal's tunnelling, the conductivity within such a grain is 1.67 W/(m K) along a, 1.67 along b and 1.39 along c. Tunnelling isn't calculated again for the mean values without four-phonon scattering, with one isotope of each element and in grains, but is held at 0.12 W/(m K).", "By the fitted force constants, the lowest optical mode at Γ is 40 cm⁻¹, moving the atoms mostly perpendicular to c, with 42% of its kinetic energy on Se (28% on Se1 and 14% on Se2), 29% on Cd and 29% on Zn; and the lowest mode of the waves that double the cell, at A, is 29 cm⁻¹, moving the atoms mostly perpendicular to c, with 47% of its kinetic energy on Cd, 41% on Se (29% on Se2 and 12% on Se1) and 12% on Zn. Under 40 cm⁻¹ the fit can be off by tens of cm⁻¹, and can hide a weak instability.", "At 600 K its phonons are strongly damped. Heat then also shifts their frequencies, which is left out, and can change the value by a third or more.", "A separate calculation of its harmonic spectrum, by frozen waves, found no imaginary mode at its own wavevectors.", "The remaining notes are on the crystal's structure and ground state.", "Another structure of this formula, one built by analogy in space group I-42d, lies 25 meV per atom below the crystal."]}, "run_times": {"this_property": ["Drawing of randomly displaced supercells: 2 s on 4 vCPUs (AMD EPYC).", "r²SCAN+rVV10 single point, 56 runs: from 9 s (32 atoms, 2×2×2 k-mesh) to 43 s (32 atoms, 36 k-points) on 16 vCPUs, summing to 14 min.", "r²SCAN+rVV10 single point, 98 runs: from 9 s (16 atoms, 2×2×2 k-mesh) to 34 s (24 atoms, 12 k-points) on 4 vCPUs (AMD EPYC), summing to 35 min.", "r²SCAN DFPT permittivity and Born charges with their ground state (4 atoms, 288 k-points, 1,125-point k-mesh for the density and further k-points of its own for the field's response): 1.7 min on 4 vCPUs (AMD EPYC).", "phono3py and FourPhonon, phonon Boltzmann transport with three-phonon scattering and randomly sampled four-phonon processes, after a fit of force constants to given forces (4 atoms, 3,971 three-phonon q-points): 4.0 min on 16 vCPUs (Intel Xeon).", "Together these used 7.3 vCPU-hours."]}}